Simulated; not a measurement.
{"formula": "AgGaAl14", "space_group": "Amm2", "property": "orbital make-up of the electronic states", "method": {"name": "r²SCAN, with Löwdin's projections of the states", "program": "our DFT code", "known_error": "In our tests on 61 crystals, our DFT code and VASP agreed within 0.05 eV on a centre and 1 point on a share nine times in ten, but another choice of orbitals often changes a share by 10 to 60% of itself, and typically moves a centre by 0.1 eV, or by 0.3 for an early metal's d and 0.7 for a metal's p."}, "notes": ["Our DFT code projects the states on free atoms' orbitals, made orthogonal by Löwdin's method, and our own script averages over energy, so counts and shares are approximate.", "A shell's centre is the mean energy of the middle 80% of its filled states, over all its element's atoms, and its marks are the means around their 10% and 90% points. Its count includes its share of the bonds, so a formally empty shell has one too.", "Energies are from the Fermi level, and states are counted down to −12 eV, or −17 for Ga 4s, Ga 4p and Al 3p. A shell may have gaps between its marks, so its centre is a mean and needn't be a level. Weight in a distant band can pull a mark far out, and the centre too.", "Densities of states are of both spins, and are converged to about 5%, except beside narrow peaks and in dips. Those at the Fermi level are averaged over about 0.1 eV, so beside a steep edge they take in its tail.", "The rest of the states lies in shells that aren't named, such as most elements' outer s, or in no orbital, as between the atoms. Most metals' empty p shells aren't projected on, so their neighbours' counts and shares take in part of that weight."], "values": {"filled_shells": {"Ag 4d": {"electrons_per_atom": 9.7, "centre_eV": -6.1, "lower_mark_eV": -7.0, "upper_mark_eV": -4.4}, "Ga 4s": {"electrons_per_atom": 1.2, "centre_eV": -6.01, "lower_mark_eV": -10.5, "upper_mark_eV": -1.1}, "Ga 4p": {"electrons_per_atom": 2.2, "centre_eV": -4.41, "lower_mark_eV": -8.8, "upper_mark_eV": -0.9}, "Al 3p": {"electrons_per_atom": 2.1, "centre_eV": -4.58, "lower_mark_eV": -9.1, "upper_mark_eV": -0.9}}, "states_at_the_fermi_level_per_eV_per_atom": 0.38, "mean_states_per_eV_per_atom_in_ranges_from_the_fermi_level": {"−1.5 to 0 eV": 0.34, "−0.3 to 0 eV": 0.33, "0 to 0.3 eV": 0.38, "0 to 1.5 eV": 0.39}, "shares_at_the_fermi_level_percent": {"Al 3p": 57, "Ga 4p": 4, "Ga 4s": 2, "Ag 4d": 1, "the rest": 35}, "states_at_the_fermi_level_per_eV_per_atom_of_its_element": {"Ag 4d": 0.088, "Ga 4s": 0.11, "Ga 4p": 0.25, "Al 3p": 0.25}}, "structure": {"cell": {"a": 9.282, "b": 5.678, "c": 9.787}, "sites": [["Ag", "2a", 0, 0, 0], ["Ga", "2a", 0, 0, 0.5013], ["Al", "2b", 0.5, 0, 0.1665], ["Al", "2b", 0.5, 0, 0.6668], ["Al", "4c", 0.25, 0, 0.832], ["Al", "4c", 0.2508, 0, 0.3331], ["Al", "4d", 0, 0.2492, 0.2508], ["Al", "4e", 0.5, 0.2508, 0.4168], ["Al", "8f", 0.2508, 0.2488, 0.5842]], "relaxed_in": "r²SCAN", "starting_structure": "a calculated one from the Alexandria database"}, "ground_state": {"method": "r²SCAN", "program": "our DFT code", "energy_above_hull_meV_per_atom": 43, "magnetic_order": "none"}, "notes_on_the_results": {"notes": ["Within 1.5 eV of the Fermi level the density of states, per eV and atom and averaged over about 0.1 eV, is highest (0.43) at +1.25 eV. Within 1.5 eV of the Fermi level it is lowest (0.30) at −0.90 eV."]}, "run_times": {"this_property": ["Our DFT code, r²SCAN single point with density of states (16 atoms, 196 k-points, 1,372-point k-mesh for the density of states): 40 s on 16 vCPUs (AMD EPYC)."]}}